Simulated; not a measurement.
{"formula": "La4Ni3Cu", "space_group": "Pmm2", "property": "relaxed structure and formation energy", "method": {"name": "r²SCAN", "program": "dft", "known_error": "On alloys and other crystals with few anions or none in our tests, it missed measured formation enthalpies by 0.05 eV per atom and volumes by 1.5% on average. Its competing phases and elements may have used any of our builds. Put on one zero, their energies agreed within 0.13 meV per atom in nine of ten, but about one magnetic run in fifty ended in another state."}, "notes": ["A learned potential took the relaxation's first steps, and DFT finished it. No distortion of lower symmetry was looked for, except any that an order of spins or orbitals brings, so the crystal may be unstable against one.", "The hull is built from a list of measured and predicted phases of these elements, in the same method. Most of those were relaxed by a learned potential and then loosely by DFT, which in a few left the potential's cell as it was.", "In our tests the cohesive energies of 22 transition metals missed by 0.4 eV per atom on average, and a compound carries its elements' errors in proportion.", "The states at the Fermi level are averaged over about 0.1 eV.", "A label such as La1 counts that element's sites, in the structure's order.", "The formation energy is relative to double hcp La, ferromagnetic fcc Ni and fcc Cu.", "Our list of phases has no other structure of this formula, so none was compared."], "structure": {"cell": {"a": 3.864, "b": 4.46, "c": 10.829}, "sites": [["La", "1a", 0, 0, 0], ["La", "1b", 0, 0.5, 0.2784], ["La", "1c", 0.5, 0, 0.5013], ["La", "1d", 0.5, 0.5, 0.761], ["Ni", "1a", 0, 0, 0.7036], ["Ni", "1b", 0, 0.5, 0.56], ["Ni", "1c", 0.5, 0, 0.2012], ["Cu", "1d", 0.5, 0.5, 0.0697]], "relaxed_in": "r²SCAN", "before_relaxation": {"source": "a calculated one from the Alexandria database", "space_group": "Pmm2", "cell": {"a": 3.889, "b": 4.483, "c": 10.816}, "sites": [["La", "1a", 0, 0, 0], ["La", "1b", 0, 0.5, 0.2802], ["La", "1c", 0.5, 0, 0.5017], ["La", "1d", 0.5, 0.5, 0.7638], ["Ni", "1a", 0, 0, 0.7074], ["Ni", "1b", 0, 0.5, 0.5597], ["Ni", "1c", 0.5, 0, 0.2054], ["Cu", "1d", 0.5, 0.5, 0.0691]]}}, "values": {"formation_energy_eV_per_atom": -0.232, "energy_above_hull_meV_per_atom": 9, "cohesive_energy_eV_per_atom": 4.43, "band_gap_eV": 0.0, "states_at_fermi_level_per_eV_per_atom": 0.9, "unenhanced_sommerfeld_coefficient_mJ_per_K2_per_mol_of_atoms": 2.11, "density_g_per_cm3": 7.08, "volume_Å3_per_atom": 23.33, "magnetic_order": "none", "dimensions_of_bonding": 3, "is_polar": true, "nearest_neighbours_Å": {"Ni–Cu": 2.65, "Ni–Ni": 2.72, "La–Ni": 2.91, "La–Cu": 2.97}, "neighbours": {"La1": "3 Ni (2 at 2.91 and 1 at 3.21 Å), 4 Cu at 3.05 Å and 8 La (2 at 3.75, 2 at 3.86 and 4 at 3.93 Å)", "La2": "2 Cu at 2.97 Å, 5 Ni (1 at 3.05 and 4 at 3.07 Å) and 8 La (2 at 3.75, 4 at 3.81 and 2 at 3.86 Å)", "La3": "7 Ni (2 at 2.92, 4 at 3.02 and 1 at 3.25 Å) and 8 La (2 at 3.59, 4 at 3.81 and 2 at 3.86 Å)", "La4": "6 Ni (2 at 2.91 and 4 at 3.02 Å), 1 Cu at 3.34 Å and 8 La (2 at 3.59, 2 at 3.86 and 4 at 3.93 Å)", "Ni1 and Ni2": "2 Ni at 2.72 Å and 7 La at 2.91 to 3.21 Å", "Ni3": "2 Cu at 2.65 Å (115° apart) and 7 La (2 at 2.91, 4 at 3.07 and 1 at 3.25 Å)", "Cu": "2 Ni at 2.65 Å (115° apart) and 7 La (2 at 2.97, 4 at 3.05 and 1 at 3.34 Å)"}, "shortest_distances_of_other_pairs_Å": {"Cu–Cu": 3.86}, "lowest_mixture_of_other_formulas": [{"formula": "LaNi", "space_group": "Cmcm", "share_of_atoms": 0.656, "formation_energy_eV_per_atom": -0.264, "structure_is_from": "the Materials Project"}, {"formula": "LaCu2", "space_group": "P6/mmm", "share_of_atoms": 0.188, "formation_energy_eV_per_atom": -0.195, "structure_is_from": "the Materials Project"}, {"formula": "La7Ni3", "space_group": "P6_3mc", "share_of_atoms": 0.156, "formation_energy_eV_per_atom": -0.2, "structure_is_from": "the Materials Project"}], "energy_above_that_mixture_meV_per_atom": 9}, "notes_on_the_results": {"notes": ["The relaxed crystal is itself among the listed phases, one from Alexandria.", "No lower state came from starting with parallel or opposed spins."]}, "run_times": {"relaxation_and_ground_state": ["The learned potential PET-OMat, first guess at the structure, which DFT may not use (8 atoms): 10 s on 4 vCPUs (AMD EPYC).", "r²SCAN single point, 22 runs (8 atoms): from 14 s (168 k-points, light settings) to 47 s (168 k-points, spin-polarised, light settings) on 4 vCPUs (AMD EPYC), summing to 13 min.", "r²SCAN relaxation, 2 runs (8 atoms): 20 s (192 k-points, 7 steps) and 26 s (480 k-points, 6 steps) on 16 vCPUs (AMD EPYC).", "r²SCAN single point with band energies (8 atoms, 240 k-points, bands at 224 k-points): 16 s on 16 vCPUs (AMD EPYC).", "Together these used 71 vCPU-minutes."]}}